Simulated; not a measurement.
{"property": "hyperfine couplings of a paramagnetic defect, as ESR and ENDOR would see them", "host": "orthorhombic Si₂N₂O", "formula": "Si2N2O", "defect": "Sc on a site of Si", "symbol": "Sc_Si", "charge": 0, "spin_S": "1/2", "method": "Every coupling is calculated by DFT, and not measured, in the plane-wave PAW program VASP 6.6.1 (a patched build), with the tensors as in Szász, Hornos, Marsman and Gali (Phys. Rev. B 88, 075202). Each is under its method's name: the screened hybrid HSE06; DD-PBE0, an unscreened hybrid with a share of 1/ε∞ = 0.311 of exact exchange (with ε∞ from r²SCAN in our DFT code); the meta-GGA r²SCAN; or the GGA PBEsol. With less exact exchange a trapped carrier tends to spread further. The cell has 160 sites, on r²SCAN's lattice from our DFT code, with the Γ point alone, a cutoff of 400 eV and the PAW files N, O, Sc_sv and Si_GW. The starting structure and the spin came from an earlier search over sites, shapes and spins, in r²SCAN and HSE06 in our DFT code. HSE06 relaxed it at that spin, aiming at forces under 0.05 eV/Å. Each method was then made self-consistent at that one structure and spin, from HSE06's orbitals. The contact term includes VASP's perturbative term for the core's polarisation at N, O and Sc, which VASP finds with a GGA's potential in every method. It leaves out the frozen core's polarisation at Si. The calculation is scalar-relativistic, with no spin–orbit coupling, and so has no g shift and no orbital term. It has no vibrations either. Nuclear spins, moments and abundances are from EasySpin's table, after Stone (IAEA INDC(NDS)-0658 and 0650).", "lab_check": "For nuclei other than transition-metal guests' own, the method passed its check against 73 measured couplings of 45 centres: HSE06's median error in a coupling's size was 7%, with 65 within 30%. DD-PBE0's was 7%, r²SCAN's 10% and PBEsol's 19%. HSE06's median error in 16 measured quadrupole couplings' sizes was 8%, and 58 of 71 centres had the point group of their source's model. Signs weren't checked, and many of the measured values were read from abstracts or from others' tables. Another 8 measured centres have no finished calculation.", "known_error": "In tests in HSE06 on a few centres, the largest coupling of the atom with the most spin changed by up to 7% in a cell twice as large (5 centres, in SiC, AlN, Si₃N₄ and HfO₂), by up to 3% with a higher cutoff and finer grids (9 centres), and by under 1% when relaxed further (10). In the first two of those tests, weaker couplings changed by up to 11% and 6%. All of those were at the Γ point. For five more centres in smaller cells of InGaZnO₄, In₂O₃ and ZnO, three of them at a mean-value point, the higher cutoff and finer grids changed none by over 4%. In narrower gaps the spin reaches further, and the errors are larger: for Se⁺ in Si, in PBEsol, 512 sites on a mesh changed the nearest Si's coupling by about 20%, and a weaker one by over a factor of two. Each PAW file was tested on a few small radicals or free ions, against all-electron X2C in PySCF in the same functional, with the coupling's operator by our own code. Each isotope below has VASP's error in a for the worst test with s-like spin, and for the worst with pure p or d spin, whose a comes from polarisation alone, where there was such a test. Those errors are percentages of the all-electron HSE06 value, and a positive one lies on the side away from zero. With p or d spin, much of r²SCAN's and PBEsol's difference from HSE06 in a is this error in the core's treatment, so b and the atoms' spins compare the functionals more fairly. The field gradients weren't tested in that way. Quadrupole couplings of B, Zn, Ga, Ge and In may be somewhat off. Searching 47 defects again, with three times the random moves, found a state that was over 0.1 eV lower at 5 of their 154 stable charges (3%), all in oxides.", "definitions": "Couplings are for H = S·A·I, with the state's whole spin S, and include the sign of the isotope's magnetic moment. The isotropic part a is the contact term. The axial part b is half of the dipolar principal value of largest size, so an axial tensor has a + 2b along its axis and a − b across it. At g = 2, 28.0 MHz splits a line by 1 mT. Vzz is the electric field gradient's principal value of largest size, and η is |Vxx − Vyy|/|Vzz|. In the methods other than HSE06, b and Vzz are from the principal values whose axes lie nearest to HSE06's. An atom's spin is the net spin, in electrons, of all the space that is nearer to it than to any other atom, so a vacancy's is shared among its neighbours. The parts by angular momentum are those within its PAW sphere, which misses much of a diffuse orbital and can take in some of a neighbour's. Places are in Å from the defect's middle. They and the axes are in the Cartesian frame of the primitive cell below. A small v is a vacancy.", "structure_in_HSE06": {"in_words": "One Sc lies 0.41 Å from a 4-fold site of Si, with 1 O at 1.87 Å and 4 N at 1.98 to 2.86 Å.", "atoms_as_element_x_y_z_spin": ["Sc 0.00 0.00 0.00 -0.01", "O 1.75 0.17 0.63 0.01", "N -0.59 -0.52 -1.82 0.00", "N -1.41 1.03 0.97 0.04", "N -0.60 -1.91 0.89 0.81"]}, "spin_on_all_atoms_by_element": {"HSE06": {"N": 0.94, "O": 0.07, "Sc": -0.01, "Si": 0.0}, "DD-PBE0": {"N": 0.94, "O": 0.06, "Sc": -0.01, "Si": 0.0}, "r²SCAN": {"N": 0.93, "O": 0.09, "Sc": -0.01, "Si": -0.01}, "PBEsol": {"N": 0.88, "O": 0.12, "Sc": -0.01, "Si": 0.01}}, "isotopes": {"⁴⁵Sc": {"I": "7/2", "γ/2π_MHz/T": 10.359, "Q_barn": -0.22, "natural_abundance_percent": 100.0, "tests_on_radicals": {"with pure d spin": {"all_electron_a_in_HSE06_MHz": -230, "VASP's_error_percent": {"HSE06": 3, "r²SCAN": -24, "PBEsol": 4}}, "with s-like spin": {"all_electron_a_in_HSE06_MHz": 1569, "VASP's_error_percent": {"HSE06": -4, "r²SCAN": 1, "PBEsol": -4}}, "VASP's_error_in_b_in_HSE06_percent": 13}}, "¹⁴N": {"I": "1", "γ/2π_MHz/T": 3.078, "Q_barn": 0.02044, "natural_abundance_percent": 99.632, "tests_on_radicals": {"with s-like spin": {"all_electron_a_in_HSE06_MHz": 127, "VASP's_error_percent": {"HSE06": 2, "r²SCAN": 13, "PBEsol": 5}}, "with pure p spin": {"all_electron_a_in_HSE06_MHz": 26.2, "VASP's_error_percent": {"HSE06": 6, "r²SCAN": 67, "PBEsol": 22}}, "VASP's_error_in_b_in_HSE06_percent": 3}}, "²⁹Si": {"I": "1/2", "γ/2π_MHz/T": -8.465, "natural_abundance_percent": 4.6832, "tests_on_radicals": {"with s-like spin": {"all_electron_a_in_HSE06_MHz": -416, "VASP's_error_percent": {"HSE06": 1, "r²SCAN": -5, "PBEsol": 2}}, "with pure p spin": {"all_electron_a_in_HSE06_MHz": -145, "VASP's_error_percent": {"HSE06": 3, "r²SCAN": -15, "PBEsol": 8}}, "VASP's_error_in_b_in_HSE06_percent": -1}}, "¹⁷O": {"I": "5/2", "γ/2π_MHz/T": -5.774, "Q_barn": -0.0256, "natural_abundance_percent": 0.038, "tests_on_radicals": {"with s-like spin": {"all_electron_a_in_HSE06_MHz": -275, "VASP's_error_percent": {"HSE06": 3, "r²SCAN": 15, "PBEsol": 6}}, "with pure p spin": {"all_electron_a_in_HSE06_MHz": -58.8, "VASP's_error_percent": {"HSE06": 5, "r²SCAN": 69, "PBEsol": 19}}, "VASP's_error_in_b_in_HSE06_percent": 2}}}, "about_the_shells": "No symmetry was imposed on the runs. The approximate point group has those of the crystal's operations that keep the nearby atoms within 0.07 Å (0.2 Å in a flexible network, if its bonds match), and the main spins and their couplings within 15%, in HSE06 or on a mesh if one was run. Spins and tensors are averaged over it, since the supercell and its k-point often have less symmetry than the defect. Where they split like nuclei by more than that, the group found is too low. A shell is the nuclei of one element that lie about as far from the defect's middle and whose principal values match within about 5% of the largest, by symmetry or by chance. Its values are their mean, and its place, neighbours and axis are those of one of them. Only the defect's own atoms, those with the most spin and the most strongly coupled are given, and none that lies nearly as close to the defect's image in the next cell. The values are for one frozen structure, whose spin can be gathered on fewer atoms than ESR finds. A real centre that hops or tunnels between like distortions shows their average, and one on another of the host's sites may differ.", "approximate_point_group": "C1", "shells": [{"nucleus": "⁴⁵Sc", "count": 1, "role": "the defect's own", "place_Å": "0.00 0.00 0.00", "from_the_nearest_atom_with_the_most_spin_Å": 2.19, "neighbours": "1 O at 1.87 Å and 4 N at 1.98 to 2.86 Å", "spin_on_each_atom": {"HSE06": -0.008, "DD-PBE0": -0.007, "r²SCAN": -0.012, "PBEsol": -0.009}, "spin_in_its_sphere_in_HSE06": {"s": -0.002, "p": -0.002, "d": -0.009}, "isotropic_a_MHz": {"HSE06": -22.2, "DD-PBE0": -23.4, "r²SCAN": -24.7, "PBEsol": -14.6}, "core's_part_of_a_in_HSE06_MHz": 1.3, "axial_b_MHz": {"HSE06": -0.66, "DD-PBE0": -0.6, "r²SCAN": -0.73, "PBEsol": -0.58}, "principal_values_in_HSE06_MHz": [-23.5, -22.2, -20.9], "quadrupole_coupling_eQVzz/h_MHz": {"HSE06": -53.3, "DD-PBE0": -53.8, "r²SCAN": -52.8, "PBEsol": -51.2}, "η_in_HSE06": 0.74}, {"nucleus": "¹⁴N", "count": 1, "role": "the one with the most spin in HSE06", "place_Å": "-0.60 -1.91 0.89", "neighbours": "2 Si at 1.75 Å and 1 Sc at 2.19 Å", "spin_on_each_atom": {"HSE06": 0.811, "DD-PBE0": 0.842, "r²SCAN": 0.724, "PBEsol": 0.531}, "spin_in_its_sphere_in_HSE06": {"s": 0.019, "p": 0.513}, "isotropic_a_MHz": {"HSE06": 24.3, "DD-PBE0": 25.9, "r²SCAN": 43.1, "PBEsol": 12.1}, "core's_part_of_a_in_HSE06_MHz": -37.1, "axial_b_MHz": {"HSE06": 37.5, "DD-PBE0": 38.7, "r²SCAN": 34.2, "PBEsol": 24.2}, "principal_values_in_HSE06_MHz": [99.3, -13.4, -13.0], "axis_of_b_in_HSE06": "0.85 -0.49 -0.20", "quadrupole_coupling_eQVzz/h_MHz": {"HSE06": 5.06, "DD-PBE0": 5.29, "r²SCAN": 4.41, "PBEsol": 2.76}, "η_in_HSE06": 0.48}, {"nucleus": "²⁹Si", "count": 1, "place_Å": "-1.51 -3.16 0.06", "from_the_nearest_atom_with_the_most_spin_Å": 1.75, "neighbours": "1 O at 1.61 Å and 3 N at 1.71 to 1.75 Å", "spin_on_each_atom": {"HSE06": -0.003, "DD-PBE0": -0.003, "r²SCAN": -0.007, "PBEsol": -0.003}, "spin_in_its_sphere_in_HSE06": {"s": -0.003, "p": -0.008, "d": 0.002}, "isotropic_a_MHz": {"HSE06": 27.1, "DD-PBE0": 28.3, "r²SCAN": 27.0, "PBEsol": 19.6}, "axial_b_MHz": {"HSE06": 0.19, "DD-PBE0": 0.21, "r²SCAN": 0.11, "PBEsol": 0.15}, "principal_values_in_HSE06_MHz": [27.5, 27.0, 26.8], "axis_of_b_in_HSE06": "-0.21 0.95 -0.23"}, {"nucleus": "²⁹Si", "count": 1, "place_Å": "-0.20 -1.99 2.59", "from_the_nearest_atom_with_the_most_spin_Å": 1.75, "neighbours": "1 O at 1.62 Å and 3 N at 1.71 to 1.75 Å", "spin_on_each_atom": {"HSE06": 0.001, "DD-PBE0": 0.001, "r²SCAN": -0.003, "PBEsol": 0.001}, "spin_in_its_sphere_in_HSE06": {"s": -0.003, "p": -0.008, "d": 0.005}, "isotropic_a_MHz": {"HSE06": 27.0, "DD-PBE0": 28.4, "r²SCAN": 25.9, "PBEsol": 18.4}, "axial_b_MHz": {"HSE06": 0.18, "DD-PBE0": 0.17, "r²SCAN": 0.19, "PBEsol": 0.19}, "principal_values_in_HSE06_MHz": [27.3, 27.0, 26.6]}, {"nucleus": "¹⁷O", "count": 1, "place_Å": "-3.04 -2.76 0.36", "from_the_nearest_atom_with_the_most_spin_Å": 2.64, "neighbours": "2 Si at 1.61 to 1.64 Å", "spin_on_each_atom": {"HSE06": 0.025, "DD-PBE0": 0.023, "r²SCAN": 0.028, "PBEsol": 0.029}, "spin_in_its_sphere_in_HSE06": {"s": 0.002, "p": 0.022}, "isotropic_a_MHz": {"HSE06": -13.2, "DD-PBE0": -14.3, "r²SCAN": -12.6, "PBEsol": -7.0}, "core's_part_of_a_in_HSE06_MHz": 3.47, "axial_b_MHz": {"HSE06": -4.67, "DD-PBE0": -4.38, "r²SCAN": -5.26, "PBEsol": -5.13}, "principal_values_in_HSE06_MHz": [-22.6, -8.61, -8.54], "axis_of_b_in_HSE06": "0.56 0.72 0.41", "quadrupole_coupling_eQVzz/h_MHz": {"HSE06": -5.22, "DD-PBE0": -5.29, "r²SCAN": -4.87, "PBEsol": -4.69}, "η_in_HSE06": 0.22}, {"nucleus": "¹⁷O", "count": 1, "place_Å": "1.38 -2.29 2.68", "from_the_nearest_atom_with_the_most_spin_Å": 2.7, "neighbours": "2 Si at 1.62 to 1.64 Å", "spin_on_each_atom": {"HSE06": 0.028, "DD-PBE0": 0.026, "r²SCAN": 0.032, "PBEsol": 0.032}, "spin_in_its_sphere_in_HSE06": {"s": 0.001, "p": 0.025}, "isotropic_a_MHz": {"HSE06": -5.04, "DD-PBE0": -5.72, "r²SCAN": -5.73, "PBEsol": -2.56}, "core's_part_of_a_in_HSE06_MHz": 4.14, "axial_b_MHz": {"HSE06": -5.31, "DD-PBE0": -5.01, "r²SCAN": -5.9, "PBEsol": -5.39}, "principal_values_in_HSE06_MHz": [-15.7, 0.33, 0.23], "axis_of_b_in_HSE06": "0.41 -0.06 0.91", "quadrupole_coupling_eQVzz/h_MHz": {"HSE06": -5.47, "DD-PBE0": -5.53, "r²SCAN": -5.17, "PBEsol": -5.08}, "η_in_HSE06": 0.22}, {"nucleus": "¹⁴N", "count": 1, "place_Å": "-1.41 1.03 0.97", "from_the_nearest_atom_with_the_most_spin_Å": 3.04, "neighbours": "2 Si at 1.66 to 1.68 Å and 1 Sc at 1.99 Å", "spin_on_each_atom": {"HSE06": 0.037, "DD-PBE0": 0.029, "r²SCAN": 0.06, "PBEsol": 0.082}, "spin_in_its_sphere_in_HSE06": {"s": 0.002, "p": 0.026}, "isotropic_a_MHz": {"HSE06": 4.52, "DD-PBE0": 4.16, "r²SCAN": 7.01, "PBEsol": 5.56}, "core's_part_of_a_in_HSE06_MHz": -1.88, "axial_b_MHz": {"HSE06": 1.97, "DD-PBE0": 1.59, "r²SCAN": 3.05, "PBEsol": 3.81}, "principal_values_in_HSE06_MHz": [8.45, 2.72, 2.38], "axis_of_b_in_HSE06": "0.50 0.84 0.22", "quadrupole_coupling_eQVzz/h_MHz": {"HSE06": 1.34, "DD-PBE0": 1.39, "r²SCAN": 1.19, "PBEsol": 1.06}, "η_in_HSE06": 0.46}, {"nucleus": "¹⁴N", "count": 1, "place_Å": "-1.09 -4.62 0.86", "from_the_nearest_atom_with_the_most_spin_Å": 2.76, "neighbours": "3 Si at 1.72 to 1.73 Å", "spin_on_each_atom": {"HSE06": 0.039, "DD-PBE0": 0.032, "r²SCAN": 0.053, "PBEsol": 0.06}, "spin_in_its_sphere_in_HSE06": {"s": 0.001, "p": 0.029}, "isotropic_a_MHz": {"HSE06": 1.32, "DD-PBE0": 1.4, "r²SCAN": 2.46, "PBEsol": 0.78}, "core's_part_of_a_in_HSE06_MHz": -2.19, "axial_b_MHz": {"HSE06": 2.29, "DD-PBE0": 1.97, "r²SCAN": 2.99, "PBEsol": 3.13}, "principal_values_in_HSE06_MHz": [5.91, -1.07, -0.88], "axis_of_b_in_HSE06": "0.75 0.64 0.18", "quadrupole_coupling_eQVzz/h_MHz": {"HSE06": -1.9, "DD-PBE0": -1.97, "r²SCAN": -1.69, "PBEsol": -1.62}, "η_in_HSE06": 0.11}], "agreement_between_methods": {"about": "Each is against HSE06. The overlap is 1 − Σ|s − s′|/Σ(|s| + |s′|) over all atoms, and is 1 where their spins are the same. The counts and the mean are over the shells above that have a principal value of 5 MHz or more in HSE06, and the mean is of the changes' sizes, in the principal value whose axis lies nearest to that of HSE06's largest.", "DD-PBE0": {"overlap_of_the_atoms'_spins": 0.97, "shells_with_the_same_sign_of_a": "8 of 8", "same_strongest_shell": true, "mean_change_in_the_largest_principal_value_percent": 5}, "r²SCAN": {"overlap_of_the_atoms'_spins": 0.9, "shells_with_the_same_sign_of_a": "8 of 8", "same_strongest_shell": true, "mean_change_in_the_largest_principal_value_percent": 18}, "PBEsol": {"overlap_of_the_atoms'_spins": 0.72, "shells_with_the_same_sign_of_a": "8 of 8", "same_strongest_shell": true, "mean_change_in_the_largest_principal_value_percent": 30}}, "host_crystal": {"space_group": "Cmc2_1", "primitive_cell_Å": ["0.0000 0.0000 4.8559", "4.4423 2.7505 0.0000", "-4.4423 2.7505 0.0000"], "supercell_matrix": [[-2, 2, 1], [-2, -2, -1], [0, -2, 1]], "nearest_image_Å": 13.5}, "run_times": ["a rough start in PBEsol or PBEsol+U, an HSE06 relaxation, and the couplings in HSE06 and then in the three other methods, in VASP (160 atoms): 4,081 s on 16 vCPUs (AMD EPYC)."]}